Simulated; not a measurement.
{"formula": "Hf2VAl3", "space_group": "P6_3/mmc", "property": "electric field gradients and quadrupole couplings", "method": {"name": "r²SCAN", "program": "dft", "known_error": "In our tests on 74 crystals, none a known magnet or with a U, 83 quadrupole couplings lay typically 10% from the measured ones, but small ones can be far off, and in four salts with nearly degenerate d orbitals Fe's Mössbauer splittings were mostly 1.6 to 3 times too large."}, "notes": ["The gradients are for atoms at rest. Vzz is the tensor's principal value of largest size. A coupling is the size of eQVzz/h, for the isotope's tabulated quadrupole moment Q (Stone, IAEA, INDC(NDS)-0833, 2021).", "Spin–orbit coupling is left out, which can move the gradients at and beside Hf. In our tests it moved some heavy elements' by next to nothing, and Bi's in Bi₂Se₃ by over half.", "The gradients are those of the magnetic state, whose order, uneven filling of the orbitals or slight distortion can give a site a gradient or an asymmetry that the structure's symmetry forbids. Where it makes a site's atoms differ, the largest is given. An NQR line leaves out the hyperfine field of that order, which would split it.", "The remaining notes are on the crystal's structure and ground state.", "r²SCAN can give a metal moments that are too large, or that the real one lacks, and can choose the wrong order."], "caution": "Some of these results are doubtful; see the notes after them.", "structure": {"cell": {"a": 5.285, "c": 8.631}, "sites": [["Hf", "4f", "1/3", "2/3", 0.0554], ["V", "2a", 0, 0, 0], ["Al", "6h", 0.8311, 0.6622, 0.25]], "relaxed_in": "r²SCAN", "starting_structure": "a calculated one from the Alexandria database"}, "values": {"sites": {"Hf": {"Vzz_1e21_V_per_m2": 6.82, "asymmetry": 0.0, "isotope": "177Hf", "quadrupole_coupling_size_MHz": 556, "highest_NQR_line_MHz": 119}, "V": {"Vzz_1e21_V_per_m2": 2.24, "asymmetry": 0.0, "isotope": "51V", "quadrupole_coupling_size_MHz": 2.81, "highest_NQR_line_MHz": 0.603}, "Al": {"Vzz_1e21_V_per_m2": -1.61, "asymmetry": 0.53, "Vzz_axis": "along c", "isotope": "27Al", "quadrupole_coupling_size_MHz": 5.7, "highest_NQR_line_MHz": 1.63}}}, "ground_state": {"method": "r²SCAN", "program": "dft", "energy_above_hull_meV_per_atom": 28, "magnetic_order": "ferromagnetic"}, "notes_on_the_results": {"notes": ["By Löwdin's projections, Al's p orbital along the axis of Vzz holds 0.96 electrons, and the two across it 0.77 each on average. These counts move charge from anions to cations, so they compare only between sites with like neighbours, and to about 0.03 electron. In our tests an imbalance of under 0.2 electron followed the gradient poorly.", "At Hf and V, a coarser mesh of k-points may change the gradient by up to a quarter, or by 0.04 × 10²¹ V/m² where it is small.", "The remaining notes are on the crystal's structure and ground state.", "The crystal lies 28 meV per atom above another structure of this formula, one from Alexandria in space group R-3m."]}, "run_times": {"this_property": ["r²SCAN single point with electric field gradients, 2 runs (12 atoms, spin-polarised): 24 s (600 k-points) and 32 s (1,152 k-points) on 16 vCPUs (Intel Xeon).", "r²SCAN single point (12 atoms, 600 k-points, spin-polarised): 17 s on 16 vCPUs (AMD EPYC).", "Together these used 19 vCPU-minutes."]}}